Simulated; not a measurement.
{"formula": "CdO", "space_group": "P6_3mc", "property": "effective masses", "method": {"name": "r²SCAN without spin–orbit coupling or phonons, as the bare bands' conductivity masses, averaged over each edge's carriers at 300 K", "program": "The DFT code and BoltzTraP2 26.3.1"}, "notes": ["A carrier's mass is the harmonic mean over directions.", "The distance to the next band is the least at one k-point, among the states within 0.1 eV of the edge.", "A density-of-states mass gives the effective density of states at 300 K, and can lie under the conductivity mass where a band isn't parabolic.", "The remaining notes are on the crystal's structure and ground state.", "The gap of an oxide of Zn, Cd, In or tetravalent Sn in r²SCAN is often half the real one."], "caution": "Some of these results are doubtful; see the notes after them.", "structure": {"cell": {"a": 3.651, "c": 5.63}, "sites": [["Cd", "2b", "1/3", "2/3", 0], ["O", "2b", "1/3", "2/3", 0.3943]], "relaxed_in": "r²SCAN", "starting_structure": "a calculated one from the Alexandria database"}, "values": {"electron_mass_mₑ": 0.076, "electron_masses_by_direction_mₑ": {"in the ab plane": 0.067, "along c": 0.11}, "electron_density_of_states_mass_mₑ": 0.064, "effective_density_of_conduction_states_at_300_K_per_cm3": 4.1e+17, "conduction_bottom_at": "Γ", "distance_to_the_next_conduction_band_eV": 4.26, "hole_mass_mₑ": 1.6, "hole_masses_by_direction_mₑ": {"in the ab plane": 1.3, "along c": 2.7}, "hole_density_of_states_mass_mₑ": 2.6, "effective_density_of_valence_states_at_300_K_per_cm3": 1e+20, "valence_top_at": "Γ", "distance_to_the_next_valence_band_eV": 0.0}, "measured": ["Measured on CdO (Fm-3m): electron mass 0.3 m_e.", "Measured on CdO (Fm-3m): electron mass 0.2 m_e (300 K).", "Measured on CdO (Fm-3m): electron mass 0.14 m_e."], "ground_state": {"method": "r²SCAN", "program": "dft", "energy_above_hull_meV_per_atom": 78, "magnetic_order": "none"}, "notes_on_the_results": {"notes": ["Two bands meet at the valence top, to within 5 meV.", "The gap of these bands, 0.18 eV, is well under HSE06's with spin–orbit coupling, 1.09, so a light band's mass is probably too light.", "The remaining notes are on the crystal's structure and ground state.", "Started from a learned potential's guess instead, DFT relaxes the crystal into another form, with space group P6_3/mmc and 15.32 Å³ per atom, which is 30 meV per atom lower.", "The crystal lies 78 meV per atom above another structure of this formula, a measured one (COD 9006671) in space group Fm-3m."], "on_the_method": {"known_error": "These bands' gap is far from HSE06's, which our tests don't cover, and a light band's mass can then be off by a factor of two or more."}}, "run_times": {"this_property": ["r²SCAN single point with band energies, 6 runs (4 atoms, 486 k-points): from 5 s (bands at 19 k-points) to 15 s (bands at 320 k-points) on 4 vCPUs, summing to 54 s.", "BoltzTraP2, band interpolation and Boltzmann transport (4 atoms, 5 bands, 175 irreducible k-points): 38 s on 4 vCPUs (Intel Xeon).", "Together these used 6.1 vCPU-minutes."]}}